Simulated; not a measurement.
{"formula": "AgPbPuCl6", "space_group": "P4_2nm", "property": "electric field gradients and quadrupole couplings", "method": {"name": "r²SCAN+U (U = 1 eV on Pu)", "program": "dft", "known_error": "In our tests on 74 crystals, none a known magnet or with a U, 83 quadrupole couplings lay typically 10% from the measured ones, but small ones can be far off, and in four salts with nearly degenerate d orbitals Fe's Mössbauer splittings were mostly 1.6 to 3 times too large."}, "notes": ["The gradients are for atoms at rest. Vzz is the tensor's principal value of largest size. A coupling is the size of eQVzz/h, for the isotope's tabulated quadrupole moment Q (Stone, IAEA, INDC(NDS)-0833, 2021). A site's number counts its element's sites in the structure's order.", "Spin–orbit coupling is left out, which can move the gradients at and beside Pb and Pu. In our tests it moved some heavy elements' by next to nothing, and Bi's in Bi₂Se₃ by over half.", "We haven't compared a gradient at Pb with measurement, so the known error doesn't cover it.", "The gradients are those of the magnetic state, whose order, uneven filling of the orbitals or slight distortion can give a site a gradient or an asymmetry that the structure's symmetry forbids. Where it makes a site's atoms differ, the largest is given. An NQR line leaves out the hyperfine field of that order, which would split it.", "The remaining notes are on the crystal's structure and ground state.", "With spin–orbit coupling a gap in r²SCAN+U is usually too narrow, so it needn't be nearer the real one than the gap without.", "r²SCAN+U can choose the wrong magnetic order, or give one to a crystal that really has none."], "caution": "The crystal's structure or ground state is in some doubt; see the notes after the results.", "structure": {"cell": {"a": 6.522, "c": 12.792}, "sites": [["Ag", "2a", 0, 0, 0], ["Pb", "2a", 0, 0, 0.3321], ["Pu", "2a", 0, 0, 0.6652], ["Cl", "4c", 0.1884, 0.1884, 0.8326], ["Cl", "4c", 0.1995, 0.1995, 0.5063], ["Cl", "4c", 0.2037, 0.2037, 0.1585]], "relaxed_in": "r²SCAN+U (U = 1 eV on Pu)", "starting_structure": "a calculated one from the Alexandria database"}, "values": {"sites": {"Ag": {"Vzz_1e21_V_per_m2": -0.83, "asymmetry": 0.25}, "Pb": {"Vzz_1e21_V_per_m2": 5.56, "asymmetry": 0.54}, "Pu": {"Vzz_1e21_V_per_m2": null}, "Cl1": {"Vzz_1e21_V_per_m2": -6.15, "asymmetry": 0.72, "Vzz_axis": "at right angles to c", "isotope": "35Cl", "quadrupole_coupling_size_MHz": 12.1, "highest_NQR_line_MHz": 6.57}, "Cl2": {"Vzz_1e21_V_per_m2": -7.06, "asymmetry": 0.48, "Vzz_axis": "at right angles to c", "isotope": "35Cl", "quadrupole_coupling_size_MHz": 13.9, "highest_NQR_line_MHz": 7.24}, "Cl3": {"Vzz_1e21_V_per_m2": -6.77, "asymmetry": 0.52, "Vzz_axis": "at right angles to c", "isotope": "35Cl", "quadrupole_coupling_size_MHz": 13.4, "highest_NQR_line_MHz": 6.98}}}, "ground_state": {"method": "r²SCAN+U", "program": "dft", "energy_above_hull_meV_per_atom": 40, "magnetic_order": "ferromagnetic", "kind_of_order_is_decided_in_this_method": false}, "notes_on_the_results": {"notes": ["In 10²¹ V/m², Vzz comes out as +19.4 (asymmetry 0.32) at Pu. That isn't given as a value, since the f shell may be partly filled, and this calculation can't be relied on for which of its orbitals are filled.", "By Löwdin's projections, Cl1's p orbital along the axis of Vzz holds 1.90 electrons, and the two across it 1.79 each on average; Cl2's p orbital along the axis of Vzz holds 1.90 electrons, and the two across it 1.78 each on average; Cl3's p orbital along the axis of Vzz holds 1.90 electrons, and the two across it 1.78 each on average. These counts move charge from anions to cations, so they compare only between sites with like neighbours, and to about 0.03 electron. In our tests an imbalance of under 0.2 electron followed the gradient poorly.", "The remaining notes are on the crystal's structure and ground state.", "The ground state's moments on plutonium are the spins alone, without the orbital moments that spin–orbit coupling brings. The real moments on plutonium, and their order, may be quite different, or they may vanish.", "The magnetic order is undecided, since the lowest states are too close to rank with confidence.", "The electrons with a U may settle in several states, and this is the lowest that a search found in this cell."]}, "run_times": {"this_property": ["r²SCAN+U single point with electric field gradients (18 atoms, 64 k-points, spin-polarised): 4.3 min on 4 vCPUs (Intel Xeon).", "r²SCAN+U single point (18 atoms, 64 k-points, spin-polarised): 3.6 min on 4 vCPUs (Intel Xeon).", "Together these used 32 vCPU-minutes."]}}